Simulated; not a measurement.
{"material": "amorphous La₀.₇Be₀.₃O₀.₈₂N₀.₃₅ on GaSb", "family": "amorphous insulators on silicon, germanium and other cubic channels", "design": {"channel": "GaSb", "host": "La", "guest": "Be", "share": 0.3, "nitrogen": 0.3}, "what": "one cell of amorphous La₀.₇Be₀.₃O₀.₈₂N₀.₃₅", "formula": "Be14La33N17O38", "method": "Quenched from the melt with the learned potential PET-MAD, which also gave the vibrations, and relaxed with its cell in r²SCAN (our DFT code). The gap with vibrations is from one snapshot, so its difference from the gap at rest is noisy. A gap is at Γ. It passes over one filled level for every 20 anions, and up to as many empty ones that are spread over fewer than ten atoms. The optical permittivity is from r²SCAN in VASP.", "check_against_measurements": {"summary": "This method failed its check, against internal photoemission from one group on 12 channels and photoemission from seven groups on silicon. Between channels, a change in the insulator's conduction edge over the channel's valence edge was 0.68 eV off (root mean square), where 0.5 was allowed and predicting no change gives 0.70. A change of insulator was 0.69 eV off for electrons, against 0.64, and 0.87 for holes, against 0.92. Without silica, both were about twice as far off as predicting no change. Against internal photoemission, the conduction edges of insulators other than silica lay 0.5 eV too low on silicon, on average, and 0.5 eV too high on germanium. Barriers for holes were 0.7 eV too high on average, and Al₂O₃'s and HfO₂'s on silicon 0.9 to 2.3 eV too high. Nine of the alloy channels weren't compared, SiGe among them. The channel's gap, which the barrier for electrons subtracts, is unchecked, as are the density, the permittivity and the bonds.", "properties": {}}, "caveats": ["By our own rule, a cell is partly crystallised if its cations' strongest Bragg peak is over half a perfect crystal's. Glassy ones have 0.15 to 0.4 of it, and some lie between.", "The hybrid's gaps of these glasses can miss those of real films by about 2 eV either way. Silica's is 9.9 eV against a measured 8.9 (Afanas'ev and Stesmans, 2000)."], "quench_ps": 14.1, "partly_crystallised": false, "density_g_cm3": 5.62, "optical_permittivity_zz": 4.711, "gap_ev": {"r2scan": 2.165, "hse06": 2.904, "dielectric_dependent_pbe0": 3.366, "dielectric_dependent_pbe0_with_vibrations": 3.169}, "cations": {"Be": {"anions_around": 3.071, "median_bond_angstrom": 1.61}, "La": {"anions_around": 6.182, "median_bond_angstrom": 2.509}}, "largest_force_left_ev_angstrom": 0.024, "structure_from_learned_potential": {"lattice_angstrom": [[11.792, 0.0, 0.0], [0.0, 11.792, 0.0], [0.0, 0.0, 11.792]], "sites_fractional": [["Be", 0.5925, 0.9706, 0.9265], ["O", 0.615, 0.401, 0.3373], ["La", 0.0753, 0.6868, 0.2094], ["La", 0.2224, 0.7849, 0.5015], ["La", 0.4186, 0.1587, 0.0592], ["O", 0.3992, 0.3417, 0.9707], ["N", 0.225, 0.78, 0.91], ["La", 0.9735, 0.4087, 0.146], ["O", 0.9175, 0.7359, 0.6971], ["O", 0.267, 0.7477, 0.1585], ["N", 0.0193, 0.502, 0.9127], ["Be", 0.4144, 0.2977, 0.848], ["O", 0.4749, 0.9093, 0.1509], ["N", 0.8159, 0.1827, 0.3537], ["O", 0.404, 0.3897, 0.2732], ["La", 0.0699, 0.6822, 0.8075], ["La", 0.2844, 0.9414, 0.2062], ["La", 0.5587, 0.1356, 0.7306], ["Be", 0.9722, 0.1685, 0.1433], ["Be", 0.5331, 0.3892, 0.2184], ["N", 0.8897, 0.6521, 0.1576], ["La", 0.7143, 0.5695, 0.2414], ["O", 0.1466, 0.0767, 0.8251], ["O", 0.5628, 0.2709, 0.1474], ["La", 0.4562, 0.5094, 0.458], ["O", 0.1942, 0.9655, 0.3866], ["N", 0.722, 0.0122, 0.7155], ["O", 0.9363, 0.8051, 0.9398], ["La", 0.014, 0.0032, 0.3319], ["Be", 0.3023, 0.6667, 0.8803], ["N", 0.2429, 0.4413, 0.4722], ["La", 0.5161, 0.8333, 0.6016], ["La", 0.8456, 0.5983, 0.9682], ["Be", 0.8345, 0.0781, 0.7555], ["La", 0.7601, 0.06, 0.5119], ["La", 0.2442, 0.292, 0.3394], ["O", 0.5734, 0.1002, 0.9398], ["Be", 0.2809, 0.6181, 0.6744], ["Be", 0.5947, 0.3667, 0.651], ["N", 0.3948, 0.6687, 0.6133], ["La", 0.0547, 0.9776, 0.983], ["O", 0.3536, 0.1749, 0.8335], ["N", 0.2883, 0.56, 0.7995], ["Be", 0.2754, 0.7412, 0.0299], ["O", 0.0609, 0.8864, 0.1714], ["O", 0.2572, 0.0272, 0.0328], ["N", 0.8854, 0.0609, 0.1471], ["O", 0.2102, 0.9208, 0.6429], ["La", 0.9711, 0.3116, 0.8496], ["La", 0.6191, 0.4006, 0.9852], ["La", 0.7611, 0.3785, 0.4656], ["O", 0.6989, 0.916, 0.9837], ["N", 0.7861, 0.4422, 0.0772], ["La", 0.0669, 0.0576, 0.6337], ["La", 0.504, 0.5628, 0.7568], ["La", 0.2911, 0.329, 0.6315], ["O", 0.762, 0.275, 0.84], ["O", 0.4307, 0.0005, 0.6664], ["N", 0.0574, 0.6908, 0.4078], ["La", 0.5657, 0.8638, 0.3157], ["Be", 0.8067, 0.0725, 0.2653], ["N", 0.6118, 0.4944, 0.5954], ["N", 0.491, 0.3506, 0.7483], ["O", 0.1882, 0.1847, 0.5403], ["La", 0.7752, 0.1345, 0.9966], ["La", 0.349, 0.0503, 0.4916], ["O", 0.8951, 0.0365, 0.8638], ["O", 0.6833, 0.7285, 0.6065], ["La", 0.2197, 0.4477, 0.9511], ["O", 0.6404, 0.6076, 0.9099], ["Be", 0.9318, 0.2544, 0.3357], ["Be", 0.2206, 0.1834, 0.8347], ["O", 0.3691, 0.6441, 0.997], ["Be", 0.7739, 0.2484, 0.709], ["N", 0.9795, 0.2432, 0.0295], ["La", 0.312, 0.9494, 0.8215], ["O", 0.3988, 0.8588, 0.4345], ["O", 0.7721, 0.9479, 0.3081], ["O", 0.0347, 0.2087, 0.2588], ["La", 0.8319, 0.8514, 0.1324], ["O", 0.6647, 0.7489, 0.1728], ["O", 0.5476, 0.5012, 0.1377], ["La", 0.8848, 0.7635, 0.5087], ["O", 0.777, 0.5863, 0.4556], ["O", 0.1719, 0.4929, 0.1534], ["O", 0.4941, 0.6454, 0.33], ["N", 0.9436, 0.9554, 0.5118], ["La", 0.5459, 0.1986, 0.3489], ["O", 0.8904, 0.1801, 0.6844], ["N", 0.5677, 0.0261, 0.4462], ["Be", 0.6889, 0.604, 0.5575], ["O", 0.9501, 0.3833, 0.3697], ["O", 0.1745, 0.3031, 0.8092], ["La", 0.0646, 0.5183, 0.4916], ["O", 0.5115, 0.8845, 0.8685], ["O", 0.1562, 0.6395, 0.6303], ["N", 0.6803, 0.2618, 0.6114], ["La", 0.7884, 0.8482, 0.8016], ["O", 0.3649, 0.1334, 0.2647], ["La", 0.5451, 0.7583, 0.0211], ["La", 0.3682, 0.569, 0.1926], ["O", 0.4078, 0.2532, 0.485]]}, "structure_after_r2scan": {"lattice_angstrom": [[11.746, -0.18, 0.093], [-0.18, 11.781, -0.531], [0.093, -0.531, 11.891]], "sites_fractional": [["Be", 0.5774, 0.9624, 0.9112], ["O", 0.6165, 0.3971, 0.3305], ["La", 0.0849, 0.6945, 0.218], ["La", 0.2366, 0.7791, 0.5085], ["La", 0.3992, 0.1886, 0.0601], ["O", 0.3997, 0.3732, 0.9831], ["N", 0.2368, 0.7657, 0.9061], ["La", 0.9779, 0.4156, 0.1642], ["O", 0.9325, 0.7632, 0.6875], ["O", 0.2749, 0.7328, 0.147], ["N", 0.0171, 0.5132, 0.8885], ["Be", 0.4132, 0.3297, 0.8562], ["O", 0.4813, 0.8927, 0.166], ["N", 0.8117, 0.1928, 0.3648], ["O", 0.4073, 0.3694, 0.2472], ["La", 0.0671, 0.6943, 0.8061], ["La", 0.2902, 0.9366, 0.1868], ["La", 0.5521, 0.1491, 0.7387], ["Be", 0.9738, 0.176, 0.1545], ["Be", 0.5477, 0.3746, 0.2091], ["N", 0.9039, 0.6165, 0.1734], ["La", 0.707, 0.5796, 0.2543], ["O", 0.1497, 0.0771, 0.8304], ["O", 0.5825, 0.251, 0.1335], ["La", 0.4548, 0.5177, 0.4523], ["O", 0.2141, 0.9422, 0.3726], ["N", 0.7047, 0.0015, 0.7107], ["O", 0.9209, 0.7993, 0.9435], ["La", 0.0393, 0.0198, 0.3456], ["Be", 0.3072, 0.6501, 0.8656], ["N", 0.2469, 0.44, 0.4773], ["La", 0.5291, 0.8439, 0.6263], ["La", 0.8552, 0.5947, 0.9817], ["Be", 0.8096, 0.0849, 0.7684], ["La", 0.76, 0.0665, 0.5132], ["La", 0.2476, 0.2793, 0.3461], ["O", 0.5353, 0.0862, 0.9329], ["Be", 0.2875, 0.6112, 0.6675], ["Be", 0.5977, 0.3725, 0.6575], ["N", 0.4021, 0.6666, 0.6118], ["La", 0.0446, 0.0222, 0.9844], ["O", 0.3399, 0.216, 0.8293], ["N", 0.292, 0.5378, 0.7787], ["Be", 0.2872, 0.7242, 0.02], ["O", 0.0497, 0.89, 0.1794], ["O", 0.2641, 0.0316, 0.0244], ["N", 0.8759, 0.0747, 0.1479], ["O", 0.2024, 0.9228, 0.6456], ["La", 0.9427, 0.3005, 0.8788], ["La", 0.6287, 0.3998, 0.9618], ["La", 0.7525, 0.3847, 0.4687], ["O", 0.6827, 0.9286, 0.9842], ["N", 0.8193, 0.3986, 0.0215], ["La", 0.0616, 0.0667, 0.645], ["La", 0.5165, 0.5811, 0.7579], ["La", 0.2889, 0.3387, 0.6364], ["O", 0.735, 0.2306, 0.8361], ["O", 0.424, 0.0057, 0.6782], ["N", 0.0657, 0.6831, 0.4151], ["La", 0.5677, 0.8576, 0.3249], ["Be", 0.8112, 0.0791, 0.2739], ["N", 0.6089, 0.4918, 0.5934], ["N", 0.5089, 0.3651, 0.7668], ["O", 0.1763, 0.1711, 0.5181], ["La", 0.7358, 0.136, 0.0212], ["La", 0.3528, 0.0438, 0.4988], ["O", 0.8827, 0.0469, 0.867], ["O", 0.6744, 0.7158, 0.6604], ["La", 0.1938, 0.4475, 0.9288], ["O", 0.6533, 0.6006, 0.9192], ["Be", 0.9282, 0.2649, 0.3465], ["Be", 0.2099, 0.1937, 0.8246], ["O", 0.3824, 0.6344, 0.9754], ["Be", 0.7695, 0.243, 0.7067], ["N", 0.0188, 0.2275, 0.0393], ["La", 0.307, 0.9438, 0.8281], ["O", 0.4188, 0.8532, 0.4596], ["O", 0.7742, 0.9564, 0.3095], ["O", 0.0324, 0.2208, 0.2711], ["La", 0.8424, 0.8652, 0.1328], ["O", 0.6811, 0.7472, 0.1677], ["O", 0.5712, 0.4821, 0.1357], ["La", 0.9013, 0.7704, 0.5032], ["O", 0.7456, 0.6176, 0.4566], ["O", 0.1652, 0.4957, 0.1408], ["O", 0.4926, 0.6345, 0.3118], ["N", 0.9498, 0.9654, 0.5027], ["La", 0.5446, 0.1921, 0.3432], ["O", 0.8807, 0.1742, 0.689], ["N", 0.5653, 0.0384, 0.4426], ["Be", 0.6805, 0.6109, 0.5724], ["O", 0.9412, 0.3968, 0.3788], ["O", 0.1427, 0.2911, 0.7818], ["La", 0.0702, 0.5186, 0.5016], ["O", 0.512, 0.8571, 0.8514], ["O", 0.1645, 0.6455, 0.6351], ["N", 0.6839, 0.2687, 0.6133], ["La", 0.7855, 0.8476, 0.801], ["O", 0.3623, 0.1276, 0.2545], ["La", 0.5537, 0.7609, 0.0225], ["La", 0.3773, 0.5393, 0.1595], ["O", 0.4047, 0.2528, 0.4836]]}, "run_times": ["r²SCAN and HSE06 on the channel's crystal in our DFT code (8 atoms): 64 s on 16 vCPUs (AMD EPYC).", "melt, quench and vibrations of the glass with PET-MAD, 6 runs (102 atoms): 1,011 to 2,398 s each on 4 vCPUs (AMD EPYC, Intel Xeon).", "r²SCAN relaxation of the glass in our DFT code, 6 runs (102 atoms): 305 to 897 s each on 16 vCPUs (Intel Xeon).", "levels of the glass in our DFT code, once with HSE06 and twice with dielectric-dependent PBE0, 6 runs (102 atoms): 375 to 579 s each on 16 vCPUs (Intel Xeon).", "melt and quench of the insulator on the channel with PET-MAD, 10 runs (257 atoms): 570 to 1,571 s each on 16 vCPUs (AMD EPYC).", "r²SCAN relaxation of the stack in our DFT code, 10 runs (257 atoms): 537 to 1,566 s each on 16 vCPUs (AMD EPYC, Intel Xeon)."]}